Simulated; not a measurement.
{"formula": "HgZnS2", "space_group": "Pmn2_1", "property": "point defect", "of": {"defect": "Al on Zn's site"}, "method": {"name": "r²SCAN supercell at one k-point, searched from several starting structures in PBEsol, corrected for its size, and set against HSE06's band edges", "program": "VASP 6.6.1, with our DFT code for the band edges and the permittivity, and pydefect 0.10.1 for the correction"}, "notes": ["Charges from +1 to −1 were calculated, in a supercell of 48 atoms whose images lie 9.6 Å apart. There, at one mean-value k-point, away from Γ, VASP relaxed eleven defect structures with PBEsol, and then, with r²SCAN, the best at each charge that the defect held. A relaxation stops, often at its first step in the second functional, once it is predicted to gain under 4 meV more in the first or 8 meV in the second, and that gain is counted. One that runs out of steps may have up to 50 meV left. The size correction (after Kumagai and Oba) uses a static permittivity of 12.1 to 14.9 by axis.", "Only the nearest neighbours are listed, so longer bonds may be left out."], "caution": "Some of these results are doubtful; see the notes after them.", "structure": {"cell": {"a": 3.957, "b": 7.012, "c": 6.495}, "sites": [["Hg", "2a", 0, 0.1002, 0], ["Zn", "2a", 0, 0.4212, 0.4962], ["S", "2a", 0, 0.1066, 0.6062], ["S", "2a", 0, 0.4409, 0.1331]], "relaxed_in": "r²SCAN", "starting_structure": "a calculated one from the Alexandria database"}, "values": {"host_band_gap_eV": 1.49, "stable_charges": [1, 0], "transition_levels": [{"charges": "+1/0", "above_valence_band_eV": 1.48, "below_conduction_band_eV": 0.01, "kind": "shallow donor"}], "formation_energy_with_fermi_level_at_valence_band_top_eV": {"+1": -0.87, "0": 0.61}, "formation_energy_with_fermi_level_in_mid_gap_eV": -0.13, "growth_for_these_energies": {"favours_the_defect": "most", "chemical_potentials_from_elements_at_0_K_eV": {"Al": -2.51, "Zn": -1.48}, "in_equilibrium_with": ["the phases into which the crystal would decompose, in its place", "elemental Hg", "solid HgS from the Materials Project", "solid ZnS from the Materials Project", "solid ZnAl₂S₄ from the Materials Project"]}}, "ground_state": {"method": "r²SCAN", "program": "our DFT code", "energy_above_hull_meV_per_atom": 39, "magnetic_order": "none"}, "notes_on_the_results": {"notes": ["Aligned by the mean electrostatic potential, HSE06's valence-band top lies 0.37 eV below r²SCAN's, and its conduction-band bottom 0.24 eV above r²SCAN's, whose gap is 0.89 eV with the supercell's settings. These values leave out spin–orbit coupling, which hardly changes the ground state's gap. Unless it is said below, a deep level stays put while those edges move, so its depth changes by that edge's shift.", "The level (+1/0) is shallow: no deeper state of its electron was found by a search that began in PBEsol, and a hydrogen-like model with a calculated band mass of 0.14 free-electron masses binds it by roughly 0.01 eV.", "At a charge of +1, it has 4 S at 2.24 to 2.30 Å, where Zn had 4 S at 2.32 to 2.37 Å.", "These energies put the crystal 39 meV per atom above its competing phases of other formulas, so it is taken as level with them, which narrows the chemical potentials' range or fixes them.", "At a charge of −1 the extra electrons spread widely from each of the search's usual starting structures that settled in PBEsol, whose conduction band lies too low. So four distorted starting structures were relaxed again at a k-point where that band lies 0.77 eV higher. The lowest structure that kept those electrons localised was relaxed in r²SCAN at the usual k-point, and kept them there too.", "With the Fermi level at the valence-band top, the formation energy is 3.15 eV at a charge of −1. By these runs that charge is never stable, and in a larger cell the defect may not keep it.", "With the Fermi level less than 0.87 eV above the valence-band top its energy is below zero, so it would form until it had pushed the Fermi level back.", "The remaining notes are on the crystal's structure and ground state.", "Another structure of this formula, one built by analogy in space group P-4m2, lies 5 meV per atom below the crystal.", "Without spin–orbit coupling, a narrow gap in r²SCAN of a compound of Sb, Te, Hg or Tl can be too wide as well as too narrow."], "on_the_method": {"known_error": "Twenty donors' levels were 0.15 eV from measured ones on average, but the seven deeper than 0.1 eV were 0.4 off and the worst 1.4; formation energies were 0.5 eV off for Schottky and Frenkel pairs, nearly all in halides, and a like calculation of neutral oxygen vacancies was 0.8 eV off."}}, "run_times": {"this_property": ["Our DFT code, r²SCAN single point (8 atoms, 54 k-points): 9 s on 4 vCPUs (Intel Xeon).", "Our DFT code, HSE06 single point (8 atoms, 108 k-points): 96 s on 16 vCPUs (Intel Xeon).", "Our DFT code, r²SCAN single point with band energies (8 atoms, 108 k-points, bands at 4 k-points): 12 s on 4 vCPUs (Intel Xeon).", "Our DFT code, r²SCAN DFPT Γ-point phonons, permittivity and Born charges with their ground state (8 atoms, 128 k-points, further k-points of its own for the field's response): 47 s on 16 vCPUs (Intel Xeon).", "pydefect, finite-size charge corrections, 11 runs: 2 to 3 s each on 4 vCPUs (Intel Xeon), summing to 27 s.", "Its runs, timed or not, include those on the perfect crystal, and any on an element, but not those behind its hull of competing phases."]}}